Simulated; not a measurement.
{"formula": "Gd3AlCrS7", "space_group": "P1", "property": "effective masses", "method": {"name": "r²SCAN without spin–orbit coupling or phonons, as the bare bands' conductivity masses, averaged over each edge's carriers at 300 K", "program": "The DFT code and BoltzTraP2 26.3.1", "known_error": "We have no test on magnets or on bands as narrow as its electrons' and holes', whose masses depend strongly on the functional, and whose real carriers often hop as small polarons."}, "notes": ["A carrier's mass is the harmonic mean over directions.", "The distance to the next band is the least at one k-point, among the states within 0.1 eV of the edge.", "A density-of-states mass is that of one band with both spins which would hold as many carriers.", "Spin–orbit coupling on its heavy atoms can change the masses markedly.", "The moments are held in their order, which a real crystal may have lost at 300 K. Another order, even of nearly the same energy, can halve or double a heavy mass.", "Coordinates of k are in the reciprocal axes of the conventional cell.", "The remaining notes are on the crystal's structure and ground state.", "r²SCAN can choose the wrong magnetic order, or give one to a crystal that really has none.", "r²SCAN puts the magnetic metals Cr, Fe and Co too low in energy beside many of their compounds, so this crystal's energy above the hull may be too high."], "caution": "Some of these results are doubtful; see the notes after them.", "values": {"electron_mass_mₑ": 8.8, "electron_masses_by_direction_mₑ": {"at 25° from the normal to the bc plane": 6.4, "at 13° from [1−10]": 8.1, "at 14° from the normal to the ab plane": 17}, "electron_density_of_states_mass_mₑ": 6.2, "effective_density_of_conduction_states_at_300_K_per_cm3": 3.9e+20, "conduction_bottom_at": "Γ", "distance_to_the_next_conduction_band_of_its_spin_eV": 0.17, "distance_to_the_conduction_bottom_of_the_other_spin_eV": 0.01, "hole_mass_mₑ": 3.4, "hole_masses_by_direction_mₑ": {"at 18° from a": 1.9, "at 9° from c": 4.8, "at 17° from the normal to the ac plane": 6.3}, "hole_density_of_states_mass_mₑ": 2.7, "effective_density_of_valence_states_at_300_K_per_cm3": 1.1e+20, "valence_top_at": "zone-boundary point k = (0.5, 0, 0)", "distance_to_the_next_valence_band_of_its_spin_eV": 1.23, "distance_to_the_valence_top_of_the_other_spin_eV": 0.01}, "structure": {"cell": {"a": 6.152, "b": 9.715, "c": 9.724, "alpha": 119.65, "beta": 90.39, "gamma": 90.67}, "sites": [["Gd", "1a", 0, 0, 0], ["Gd", "1a", 0.0016, 0.3937, 0.9198], ["Gd", "1a", 0.0043, 0.467, 0.3915], ["Gd", "1a", 0.4991, 0.8487, 0.6201], ["Gd", "1a", 0.5025, 0.7726, 0.1497], ["Gd", "1a", 0.5049, 0.2437, 0.5439], ["Al", "1a", 0.4249, 0.2885, 0.1029], ["Al", "1a", 0.9251, 0.9563, 0.4381], ["Cr", "1a", 0.3257, 0.6232, 0.7759], ["Cr", "1a", 0.8252, 0.6262, 0.774], ["S", "1a", 0.06, 0.7206, 0.012], ["S", "1a", 0.0844, 0.7536, 0.6733], ["S", "1a", 0.102, 0.3841, 0.6348], ["S", "1a", 0.2696, 0.1433, 0.8634], ["S", "1a", 0.2734, 0.1956, 0.2507], ["S", "1a", 0.2749, 0.5281, 0.197], ["S", "1a", 0.2873, 0.9531, 0.4358], ["S", "1a", 0.5611, 0.8621, 0.9115], ["S", "1a", 0.5828, 0.4864, 0.8681], ["S", "1a", 0.602, 0.5213, 0.5353], ["S", "1a", 0.7698, 0.7171, 0.3478], ["S", "1a", 0.7734, 0.0522, 0.2929], ["S", "1a", 0.7751, 0.1006, 0.6777], ["S", "1a", 0.7872, 0.2871, 0.1024]], "relaxed_in": "r²SCAN", "starting_structure": "a calculated one from the Open Quantum Materials Database"}, "ground_state": {"method": "r²SCAN", "program": "dft", "energy_above_hull_meV_per_atom": 4, "magnetic_order": "ferrimagnetic", "kind_of_order_is_decided_in_this_method": false}, "notes_on_the_results": {"notes": ["HSE06 puts the conduction bottom at zone-boundary point k = (0.5, −0.5, 0.5), so the electrons' masses may differ from these.", "The gap of these bands, 0.51 eV, is well under HSE06's, 1.85, but HSE06 can overstate the gaps of such compounds, so either may be the nearer.", "The real crystal may be a metal, without these band edges.", "The remaining notes are on the crystal's structure and ground state.", "The crystal's relaxation began in space group P6_3 with 24 atoms in the primitive cell, and didn't keep that symmetry.", "The magnetic order is undecided, since the runs disagree on how the lowest states rank.", "Against the structure on which the magnetic orders were first compared, the lowest one's relaxation strains the crystal by up to 1.2% and shifts atoms by up to 0.14 Å.", "Without a U, the gap in r²SCAN of a compound with moments on an open d shell can be several times too narrow."]}, "run_times": {"this_property": ["r²SCAN single point with band energies, 8 runs (24 atoms, 288 k-points, spin-polarised): from 3.8 min (bands at 32 k-points) to 9.9 min (bands at 147 k-points) on 16 vCPUs, summing to 48 min.", "BoltzTraP2, band interpolation and Boltzmann transport (24 atoms, 24 bands, 357 irreducible k-points): 13 s on 4 vCPUs (Intel Xeon).", "Together these used 13 vCPU-hours."]}}